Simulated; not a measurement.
{"formula": "MgZrGa", "space_group": "I4/mmm", "property": "Bader charges", "method": {"name": "r²SCAN, with Bader's analysis of the density", "program": "our DFT code", "known_error": "In our tests on over 100 crystals, our DFT code's and VASP's mean charges of an element differed by 0.01 e in the median, and by about 0.3 e at most, in perchlorates, where our DFT code's match a calculation with all the electrons."}, "notes": ["A Bader charge is not an oxidation state: in a salt it's usually smaller, and in an alloy it also counts how the atoms share the space.", "Our own script averages the atoms' charges, and gives any maximum of the density on a bond between two like atoms of a non-metal or metalloid to those atoms.", "Electrons between the atoms, as in an electride, count as an atom's unless the density has a maximum there."], "caution": "Some of these results are doubtful; see the notes after them.", "structure": {"cell": {"a": 3.982, "c": 14.752}, "sites": [["Mg", "4c", 0, 0.5, 0], ["Zr", "4e", 0, 0, 0.1738], ["Ga", "4e", 0, 0, 0.3604]], "relaxed_in": "r²SCAN", "starting_structure": "a calculated one from the Alexandria database"}, "values": {"mean_charges_e": {"Mg": null, "Zr": 1.24, "Ga": -2.43}, "mean_basin_volumes_Å3": {"Mg": 6.9, "Zr": 17.9, "Ga": 31.9}, "electrons_outside_the_atoms_per_formula_unit": null}, "ground_state": {"method": "r²SCAN", "program": "our DFT code", "energy_above_hull_meV_per_atom": 54, "magnetic_order": "none"}, "notes_on_the_results": {"notes": ["The density has maxima away from the nuclei, whose 0.21 electrons per formula unit belong to no atom.", "Some are so faint that a small change of the density could remove them. Mg has +1.40 e with them and about +1.20 without, so its charge is not settled.", "The basins leave out 3% of the cell, where the density is under 0.001 electrons per bohr³ or belongs to no atom."]}, "run_times": {"this_property": ["Our DFT code, r²SCAN single point with Bader charges (6 atoms, 800 k-points): 18 s on 4 vCPUs (AMD EPYC)."]}}